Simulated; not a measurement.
{"formula": "ScNi", "space_group": "Pm-3m", "property": "relaxed structure and ground state", "method": {"name": "vdW-DF2", "program": "VASP 6.6.1", "in_general": "The crystal is relaxed with density functional theory in VASP, a plane-wave PAW code, using vdW-DF2, a nonlocal van der Waals functional, with spin. DFT starts from a learned potential's guess (PET-MAD or PET-OMat) where that lies near the starting structure, and from the starting structure too where the guess goes far. A few collinear magnetic orders are tried wherever a moment survives, and the relaxation keeps the starting symmetry unless such an order lowers it. All this is at 0 K, for perfectly ordered crystals, without zero-point energy, spin–orbit coupling or a Hubbard U. VASP gives the energies, forces and stresses, and our own optimiser moves the atoms and the cell, with the stress corrected for the finite cutoff."}, "structure": {"cell": {"a": 3.221}, "sites": [["Sc", "1a", 0, 0, 0], ["Ni", "1b", 0.5, 0.5, 0.5]], "relaxed_in": "vdW-DF2", "starting_structure": "a measured one from the Crystallography Open Database", "before_relaxation": {"space_group": "Pm-3m", "cell": {"a": 3.171}, "sites": [["Sc", "1a", 0, 0, 0], ["Ni", "1b", 0.5, 0.5, 0.5]]}}, "values": {"volume_Å3_per_atom": 16.7, "density_g_per_cm3": 5.15, "formation_energy_eV_per_atom": -0.614, "band_gap_eV": 0.0, "magnetic_order": "none"}, "measured": ["Measured at an unlisted temperature: a = 3.171 Å (Transactions of the Metallurgical Society of AIME 224, 1082, 1962; COD 1523178). The relaxed volume is 4.8% larger."], "notes_on_the_results": {"notes": ["Relaxed ScNi: space group Pm-3m, 2 atoms in the primitive cell, 16.70 Å³ per atom, 5.15 g/cm³", "Neighbours: Sc has 8 Ni at 2.79 Å and 6 Sc at 3.22 Å. Ni has 8 Sc at 2.79 Å and 6 Ni at 3.22 Å.", "Formation energy: −0.614 eV per atom, from hcp Sc (space group P6_3/mmc) and ferromagnetic fcc Ni (space group Fm-3m).", "Magnetism: no moments. No lower state came from starting with parallel or opposed spins.", "Band gap (vdW-DF2): none, so it is a metal. The density of states at the Fermi level, averaged over about 0.1 eV, is 0.74 per eV per atom."]}, "run_times": {"this_calculation": ["VASP, vdW-DF2 single point, 10 runs (light settings): from 15 s (2 atoms, 1,372 k-points) to 1.8 min (4 atoms, 864 k-points, spin-polarised) on 16 vCPUs, summing to 6.9 min.", "The learned potential PET-OMat, finite-difference Hessian to precondition DFT's relaxation, 2 runs (2 atoms): 7 to 8 s each on 4 vCPUs (AMD EPYC).", "VASP, vdW-DF2 relaxation, 2 runs (2 atoms): 49 s (1,372 k-points, 2 steps) and 61 s (3,456 k-points, 3 steps) on 16 vCPUs (AMD EPYC).", "VASP, vdW-DF2 single point with band energies (2 atoms, 1,372 k-points, bands at 140 k-points): 31 s on 16 vCPUs (AMD EPYC).", "Together these used 2.5 vCPU-hours."]}}